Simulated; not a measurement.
{"formula": "MnCrVS4", "space_group": "Cm", "property": "band gap", "method": {"name": "HSE06, without phonons or spin–orbit coupling", "program": "dft", "known_error": "In our tests on 44 magnetic insulators of 3d metals, HSE06 missed the measured gap, mostly an edge of absorption, by 0.7 eV on average, and was usually too wide."}, "notes": ["Whether the gap is direct is judged in the zone of the magnetic cell, which is twice as large as the crystal's primitive cell and folds its bands.", "HSE06 can open a false gap in a magnetic chalcogenide, pnictide or intermetallic compound of V, Cr, Fe, Co or Ni that is really a metal, or make a real gap far too wide: in one of our tests three times the measured one.", "The remaining notes are on the crystal's structure and ground state.", "r²SCAN can give a metal moments that are too large, or that the real one lacks, and can choose the wrong order."], "caution": "The crystal's structure or ground state is in some doubt; see the notes after the results.", "structure": {"cell": {"a": 12.707, "b": 3.452, "c": 6.1, "beta": 117.37}, "sites": [["Mn", "2a", 0, 0, 0], ["Cr", "2a", 0.4785, 0, 0.4391], ["V", "2a", 0.7397, 0, 0.7146], ["S", "2a", 0.1026, 0, 0.7392], ["S", "2a", 0.3683, 0, 0.6805], ["S", "2a", 0.6149, 0, 0.2719], ["S", "2a", 0.8628, 0, 0.1707]], "relaxed_in": "r²SCAN", "starting_structure": "a calculated one from the Open Quantum Materials Database"}, "values": {"band_gap_eV": 0.33, "gap_type": "indirect", "least_direct_gap_eV": 0.53}, "ground_state": {"method": "r²SCAN", "program": "dft", "energy_above_hull_meV_per_atom": 62, "band_gap_eV": 0.0, "magnetic_order": "antiferromagnetic"}, "notes_on_the_results": {"notes": ["The remaining notes are on the crystal's structure and ground state.", "In its magnetic order, a distortion strains the crystal by up to 2.2% and shifts atoms by up to 0.07 Å, which is averaged out in the structure that is given.", "The ground state's bands, in r²SCAN, touch or overlap only slightly, and that functional can close a real gap."]}, "run_times": {"this_property": ["HSE06 single point with band energies, 3 runs (14 atoms, 4×4×4 k-mesh, spin-polarised): from 68 s to 86 s (both of those: bands at 3 k-points) on 16 vCPUs (AMD EPYC), summing to 3.9 min.", "PBEsol+U single point, 6 runs (14 atoms, 18 k-points, spin-polarised): 12 to 20 s each on 4 vCPUs (AMD EPYC), summing to 96 s.", "PBEsol+U search for the lowest filling of the orbitals (14 atoms, 18 k-points, spin-polarised, light settings): 13 s on 4 vCPUs (AMD EPYC).", "Together these used 69 vCPU-minutes."]}}